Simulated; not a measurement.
{"series": "Exchange of hydroxide, oxide or water for C₆H₈O₇, to give M(III) with 1 × citrate, at a net charge of −1", "what_changes": "the element M", "about": "These values are gathered from the members' own records, and the series may have further members that aren't given here. A pair of members is compared in the methods that have both. The methods disagree on it if two put it in opposite orders, each by more than any stated margin, and it's otherwise too close to tell if one is within that margin. Signs are counted likewise. A percentage is null where the mean size is within the margin. Agreement between methods doesn't show that they're right.", "quantities": [{"quantity": "log₁₀ K of exchange, with 12 outer waters", "methods_and_checks": ["Single points in def2-TZVPD and SMD water, with any CCSD(T) in a local approximation (DLPNO) and near its basis limit, on B3LYP-D4's structures and vibrations of the lowest forms that a learned potential proposed, at 25 °C. Any CCSD(T) has ωB97M-V's outer waters. All methods share their arrangements, which scatter by about 6 kJ/mol a solute, so small differences between members may be chance. We found too few measured constants of this sort to check it. As a rough guide, this is the check of our binding constants. Against 553 binding constants that were measured, or follow from measured constants, ωB97M-V's values with 12 outer waters were 2.5 powers of ten off on average (50% of their mean size), with a mean error of +1.8."], "members": [{"member": "B", "note": "[B(OH)₄]⁻ + C₆H₈O₇ ⇌ [B(C₆H₅O₇)(OH)]⁻ + 3 H₂O.", "ωB97M-V": 6.0, "PBE0-D3(BJ)": 8.1, "r²SCAN-D4": 5.1, "CCSD(T)": 7.1}, {"member": "Sb", "note": "[Sb(OH)₄]⁻ + C₆H₈O₇ ⇌ [Sb(C₆H₄O₇)(H₂O)₂]⁻ + 2 H₂O.", "ωB97M-V": 12.3, "PBE0-D3(BJ)": 13.2, "r²SCAN-D4": 11.0}], "agreement": {"margin": 0.5, "all methods": {"on_each_member's_sign": {"agree": 2, "disagree": 0}, "on_each_pair's_order": {"agree": 1, "disagree": 0}}, "PBE0-D3(BJ) against ωB97M-V": {"on_each_member's_sign": {"agree": 2, "disagree": 0}, "on_each_pair's_order": {"agree": 1, "disagree": 0}, "mean_difference": 1.5, "mean_absolute_difference_as_percent_of_the_mean_size": 16.4, "mean_absolute_difference_in_changes_between_members_as_percent_of_their_mean_size": 19.0}, "r²SCAN-D4 against ωB97M-V": {"on_each_member's_sign": {"agree": 2, "disagree": 0}, "on_each_pair's_order": {"agree": 1, "disagree": 0}, "mean_difference": -1.1, "mean_absolute_difference_as_percent_of_the_mean_size": 12.0, "mean_absolute_difference_in_changes_between_members_as_percent_of_their_mean_size": 6.3}}}, {"quantity": "log₁₀ K of exchange, with no outer waters", "methods_and_checks": ["Single points in def2-TZVPD and SMD water, with any CCSD(T) in a local approximation (DLPNO) and near its basis limit, on B3LYP-D4's structures and vibrations of the lowest forms that a learned potential proposed, at 25 °C. Each species' form was chosen by ωB97M-V, allowing for outer waters, and so needn't be its lowest without them, or in another method. We found too few measured constants of this sort to check it. As a rough guide, this is the check of our binding constants. Against 553 binding constants that were measured, or follow from measured constants, ωB97M-V's values with no outer waters were 9.3 powers of ten off on average (185% of their mean size), with a mean error of +9.3."], "members": [{"member": "B", "note": "[B(OH)₄]⁻ + C₆H₈O₇ ⇌ [B(C₆H₅O₇)(OH)]⁻ + 3 H₂O.", "ωB97M-V": 15.1, "PBE0-D3(BJ)": 16.4, "r²SCAN-D4": 15.1, "LC-ωPBE-D3(BJ)": 17.0, "CCSD(T)": 16.2}, {"member": "Sb", "note": "[Sb(OH)₄]⁻ + C₆H₈O₇ ⇌ [Sb(C₆H₄O₇)(H₂O)₂]⁻ + 2 H₂O.", "ωB97M-V": 14.7, "PBE0-D3(BJ)": 15.4, "r²SCAN-D4": 14.2, "LC-ωPBE-D3(BJ)": 15.8}], "agreement": {"margin": 0.5, "all methods": {"on_each_member's_sign": {"agree": 2, "disagree": 0}, "on_each_pair's_order": {"agree": 0, "disagree": 0, "too_close_to_tell": 1}}, "PBE0-D3(BJ) against ωB97M-V": {"on_each_member's_sign": {"agree": 2, "disagree": 0}, "on_each_pair's_order": {"agree": 0, "disagree": 0, "too_close_to_tell": 1}, "mean_difference": 1.0, "mean_absolute_difference_as_percent_of_the_mean_size": 6.7, "mean_absolute_difference_in_changes_between_members_as_percent_of_their_mean_size": null}, "r²SCAN-D4 against ωB97M-V": {"on_each_member's_sign": {"agree": 2, "disagree": 0}, "on_each_pair's_order": {"agree": 0, "disagree": 0, "too_close_to_tell": 1}, "mean_difference": -0.25, "mean_absolute_difference_as_percent_of_the_mean_size": 1.7, "mean_absolute_difference_in_changes_between_members_as_percent_of_their_mean_size": null}, "LC-ωPBE-D3(BJ) against ωB97M-V": {"on_each_member's_sign": {"agree": 2, "disagree": 0}, "on_each_pair's_order": {"agree": 0, "disagree": 0, "too_close_to_tell": 1}, "mean_difference": 1.5, "mean_absolute_difference_as_percent_of_the_mean_size": 10.1, "mean_absolute_difference_in_changes_between_members_as_percent_of_their_mean_size": null}}}, {"quantity": "the product's shortest bond from the centre to that ligand, in Å", "methods_and_checks": ["B3LYP-D4 in C-PCM water, with no outer waters. Each species' form was chosen by ωB97M-V, allowing for outer waters, and so needn't be its lowest without them, or in another method."], "members": [{"member": "B", "note": "In [B(C₆H₅O₇)(OH)]⁻.", "B3LYP-D4": 1.47}, {"member": "Sb", "note": "In [Sb(C₆H₄O₇)(H₂O)₂]⁻.", "B3LYP-D4": 2.003}]}]}